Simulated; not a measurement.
{"formula": "Fe2Pt", "space_group": "C2/m", "property": "magnetocrystalline anisotropy and orbital moments", "method": {"name": "r²SCAN with spin–orbit coupling, in the projected form, by second variation, summed by tetrahedra, without the spins' canting", "program": "dft", "known_error": "On 20 ferromagnetic metals in our tests, given their measured structures and orders, it had the measured easy direction for 16 and the anisotropy constant within a factor of two for 10, but another order can reverse its sign. r²SCAN has no unique form for spins that can tilt. On 60 random magnets with small cells, in the DFT code but with smearing, older PAW data and coarser k-meshes, the spin–orbit part in its multicollinear form, which we trust less, differed from the projected form's by a median of 21%, and had the other sign for 6."}, "notes": ["The anisotropy field is 2K/M, the magnetic hardness is √(K/μ₀M²), and the bound on the energy product is for a coercivity as large as that field.", "With so heavy an element, second variation can be a third off a self-consistent result.", "The anisotropy is for 0 K, and includes the dipolar energy. We haven't tested the orbital moments against measurements.", "An element's sites are numbered as they come in the structure.", "The remaining notes are on the crystal's structure and ground state.", "r²SCAN puts the magnetic metals Cr, Fe and Co too low in energy beside many of their compounds, so one that has been made can seem unstable, most of all where that element is among its competing phases.", "r²SCAN can give a metal moments that are too large, or that the real one lacks, and can choose the wrong order."], "caution": "The crystal's structure or ground state is in some doubt; see the notes after the results.", "values": {"anisotropy_constant_MJ_per_m3": 4.72, "anisotropy_energy_meV_per_magnetic_atom": 0.59, "easy_axis": "[−0.61 0 1]", "hard_axis": "b", "direction_is_clear_of_the_k_point_error": true, "anisotropy_field_T": 6.4, "magnetic_hardness_parameter": 1.32, "bound_on_the_energy_product_kJ_per_m3": 682, "spin_magnetisation_T": 1.85, "orbital_moments_μB": {"spins along [−0.61 0 1]": {"Fe1": 0.081, "Fe2": 0.068, "Fe3": 0.077, "Pt": 0.091}, "spins along [0.65 0 1]": {"Fe1": 0.066, "Fe2": 0.076, "Fe3": 0.069, "Pt": 0.096}}}, "structure": {"cell": {"a": 8.542, "b": 3.619, "c": 5.457, "beta": 107.37}, "sites": [["Fe", "2a", 0, 0, 0], ["Fe", "2c", 0, 0, 0.5], ["Fe", "4i", 0.3349, 0, 0.1695], ["Pt", "4i", 0.3376, 0, 0.6781]], "relaxed_in": "r²SCAN", "starting_structure": "a calculated one from the Alexandria database"}, "ground_state": {"method": "r²SCAN", "program": "dft", "energy_above_hull_meV_per_atom": 43, "magnetic_order": "ferromagnetic"}, "notes_on_the_results": {"notes": ["Spin–orbit coupling is added to the collinear state by second variation. In r²SCAN the spin moments within atomic spheres are Fe1 3.09, Fe2 3.14, Fe3 3.15, Pt 0.39 μB. The magnetic atoms are taken to be those of Fe1, Fe2 and Fe3.", "The easiest direction is [−0.61 0 1]. Spins along [0.65 0 1] cost 0.59 meV per magnetic atom more, and along b, the hardest, 0.70. The barrier between the first two is K = 4.72 MJ/m³, to within about 0.12 from the k-points and how they are summed.", "In meV per magnetic atom, the energy along [0.65 0 1] less that along [−0.61 0 1] is made of +0.61 from spin–orbit coupling in second variation with smearing, +0.00 from removing the smearing and −0.01 from the dipolar fields between the atoms (without a sample's shape). Half the change in each element's spin–orbit energy is Fe −0.01, Pt +0.58. That splits what two elements cause together equally between them, and would add up to the first part if second order were exact.", "Orbital moments are means over a site's atoms, projected on orthogonalised (Löwdin) atomic orbitals, in second variation, and positive where parallel to the atom's spin.", "The dipolar part is summed over the spin density of the run without spin–orbit coupling. It leaves out each atom's field on itself, taking an atom to be all the points that lie nearest to it.", "In its projected form, r²SCAN sees the spin density only along the direction that is being tested, so a tilt of the spins away from that direction has no exchange field. Symmetry lets the spins cant when they lie along some of these directions. The projected form leaves out the energy of that canting, which can exceed the whole anisotropy, and reverse its sign.", "The finest k-mesh has 14,580 points. The directions' energies are summed on it by tetrahedra, which have no smearing but converge more slowly with the k-mesh. The density, the spin and orbital moments and the elements' shares have a Gaussian smearing of 0.1 eV. The PAW data and the cutoff, of 627 eV, are the defaults of the DFT code.", "The remaining notes are on the crystal's structure and ground state.", "The crystal's relaxation moved far from the starting structure.", "Another structure of this formula, one from Alexandria in space group I4_1/amd, lies 9 meV per atom below the crystal."]}, "run_times": {"this_property": ["r²SCAN single point (6 atoms, 540 k-points, spin-polarised): 27 s on 4 vCPUs (Intel Xeon).", "NumPy and SciPy, dipolar sum over the spin density: 2 s on 4 vCPUs (Intel Xeon).", "r²SCAN single point with force-theorem magnetic anisotropy, continued from the converged state, 2 runs (6 atoms, 540 k-points, spin-polarised): 6.5 min (4,320-point k-mesh for the non-self-consistent bands) and 18 min (14,580-point k-mesh for the non-self-consistent bands) on 4 vCPUs (Intel Xeon).", "Together these used 98 vCPU-minutes."]}}